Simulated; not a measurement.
{"formula": "Sr2AcTaN4", "space_group": "Pmn2_1", "property": "band gap", "method": {"name": "HSE06, without phonons or spin–orbit coupling, but for the values that name the coupling", "program": "dft", "known_error": "In our tests on 150 semiconductors to which it gave 1 to 4 eV, HSE06 missed the measured gap by 0.3 eV on average, and was up to about 1 eV too narrow in ionic ones."}, "notes": ["The change that spin–orbit coupling makes to the gap is from HSE06 made self-consistent with it.", "Coordinates of k are in the reciprocal axes of the conventional cell."], "values": {"band_gap_eV": 2.5, "gap_type": "indirect, but nearly direct", "valence_top_at": "zone-boundary point k = (0, 0.5, 0)", "conduction_bottom_at": "Γ", "least_direct_gap_eV": 2.52, "least_direct_gap_at": "Γ", "band_gap_with_spin_orbit_eV": 2.46, "least_direct_gap_with_spin_orbit_eV": 2.48}, "structure": {"cell": {"a": 7.821, "b": 7.108, "c": 5.802}, "sites": [["Sr", "4b", 0.2443, 0.164, 0], ["Ac", "2a", 0, 0.3647, 0.4974], ["Ta", "2a", 0, 0.6793, 0.9743], ["N", "2a", 0, 0.4081, 0.0492], ["N", "2a", 0, 0.6817, 0.6424], ["N", "4b", 0.2147, 0.8077, 0.0615]], "relaxed_in": "r²SCAN", "starting_structure": "a calculated one from the Alexandria database"}, "ground_state": {"method": "r²SCAN", "program": "dft", "energy_above_hull_meV_per_atom": 3, "band_gap_eV": 1.9, "band_gap_with_spin_orbit_eV": 1.87, "magnetic_order": "none"}, "run_times": {"this_property": ["HSE06 single point with band energies, 2 runs (16 atoms): 26 s (3×3×3 k-mesh, bands at 1 k-point) and 34 s (36 k-points, bands at 6 k-points) on 32 vCPUs (Intel Xeon).", "HSE06+SOC single point with band energies (16 atoms, 3×3×3 k-mesh, bands at 1 k-point): 5.6 min on 32 vCPUs (AMD EPYC).", "Together these used 3.5 vCPU-hours."]}}